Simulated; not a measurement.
{"property": "adsorption energy", "adsorbate": "TiCl4", "adsorbate_name": "titanium tetrachloride", "adsorbate_formula": "Cl4Ti", "surface": "bare amorphous HfO₂", "series": ["Adsorption of the compounds MCl4 on bare amorphous HfO₂, changing the central atom M", "Adsorption of TiCl4 on bare HfO₂, changing its form and face", "Adsorption of TiCl4 on amorphous HfO₂, changing how the surface is ended"], "definition": "The energy of the slab with one adsorbate, less those of the relaxed clean slab and the free adsorbate, so that a negative one means binding. It has no zero-point, thermal or spin–orbit term.", "method": "Plane-wave PAW DFT, with a dipole correction and Gaussian smearing of 0.01 eV, extrapolated to none. r²SCAN+rVV10 relaxed the slabs at a cutoff of 570 eV with the Γ point. rev-vdW-DF2, RPBE-D3, HSE06-D3 and ωB97M-V are self-consistent single points on those structures, at 510 eV (570 for ωB97M-V). D3 is the dftd3 library's, with zero damping for RPBE and Becke–Johnson damping for HSE06. The free adsorbate is in a box, at Γ. The DFT code's cutoffs are the middle of a smooth edge, and its single points have its search for lower electronic states. The slab's runs have no spin, and that with the adsorbate was tested for a magnetic state.", "slab": "The slab was cut from a glass that the learned potential PET-MAD-S 1.6 quenched from the melt, and that r²SCAN+rVV10 relaxed to zero stress. Its lower part is held, and carries three split water molecules. That potential placed the water, and annealed the slab, and r²SCAN+rVV10 then chose among several forms. Its cell has 59 O, 28 Hf and 6 H, and one adsorbate on one side, which is 0.84 per nm².", "search": "The learned potential PET-MAD with D3 and another learned potential proposed poses from 208 starts and 48 further moves. DFT took a few steps in 10 trials, and went on to relax 3. The search was for the whole molecule, and didn't look for its reactions, whose products may lie much lower. Starts were put in contact, so a barrier may lie between the gas and a structure here.", "known_errors": "Against 25 measured energies of small molecules on bare MgO, TiO₂ and ZnO, r²SCAN+rVV10 passed our check. It missed them by 0.12 eV on average (20% of their mean), always binding too strongly, and changes between like cases by 0.08 eV (23%). The other methods' errors in the energies were 9% in rev-vdW-DF2, 17% in RPBE-D3, 24% in HSE06-D3 and 19% in ωB97M-V. None of those adsorbates had Cl or Ti, so this case counts as unchecked. In 76 adsorptions of molecules on silicon and, less often, its oxide and nitride, mostly weak ones, the mean differences from our values corrected to CCSD(T) were 8% (0.05 eV) for r²SCAN+rVV10, 10% for rev-vdW-DF2, 12% for ωB97M-V, 15% for RPBE-D3 and 17% for HSE06-D3. In 70 random cases, two searches that were at least as thorough as this one differed by over 0.05 eV in five (by up to 1.2 eV, or about 50%), and in a sixth only one of them found a minimum with the molecule whole. So a lower structure is missed in a few per cent or more. In 25 cases, 1.3 to 2 times the area moved the energy by 0.02 eV on average (1%), and 0.19 at most. In 27 cases on nine crystalline faces, a slab half as thick again moved it by 0.01 eV on average (1%) and 0.08 at most, but on rutile TiO₂(110) the thickness moved it by up to 0.3 eV (12%). ", "notes": ["This is one patch of 1.2 nm² of one glass, whose sites differ from each other and from other patches'."], "doubts": ["Some of these results are doubtful; see the notes after them."], "adsorption_energy_eV": {"r²SCAN+rVV10": -3.17, "rev-vdW-DF2": -2.67, "RPBE-D3": -2.39, "HSE06-D3": -3.5, "ωB97M-V": -3.38}, "agreement": "The 5 functionals agree on the sign. They span 1.11 eV, or 35% of r²SCAN+rVV10's value.", "in_r²SCAN+rVV10": {"geometry": {"about": "A bond here is a distance within 0.4 Å of the sum of two covalent radii, or 0.3 Å with H.", "binding": "Its Ti is bonded to 2 O of the surface; 2 of its Cl are each bonded to 1 Hf of the surface.", "bonds_to_the_surface": {"adsorbate Ti (which had bonds to 4 Cl) to surface O (which had bonds to 2 Hf)": {"ang": [1.84], "bond_index_ICOBI": [0.96]}, "adsorbate Cl (which had bonds to 1 Ti) to surface Hf (which had bonds to 5 O)": {"ang": [2.54, 2.57], "bond_index_ICOBI": [0.56, 0.58]}, "adsorbate Ti (which had bonds to 4 Cl) to surface O (which had bonds to 3 Hf)": {"ang": [2.06], "bond_index_ICOBI": [0.45]}}, "height_of_its_lowest_Cl_over_the_outermost_O_ang": -0.26, "its_most_changed_bonds_free_and_adsorbed_ang": {"Ti–Cl": [[2.172, 2.634], [2.172, 2.568], [2.172, 2.227], [2.172, 2.217]]}, "largest_move_in_the_slab_but_for_H_ang": {"O": 0.41}, "shortest_distance_to_its_periodic_images_ang": 7.38}, "parts_of_the_energy_eV": {"straining_the_slab": 2.69, "straining_the_adsorbate": 3.49, "joining_the_two_in_those_shapes": -9.35}, "rVV10's_term_within_the_whole_eV": -0.59, "bader_charges_e": {"net_on_the_adsorbate's_atoms": -0.25, "at_its_closest_bonds_before_and_after": {"surface O (which had bonds to 2 Hf)": [-1.26, -1.24], "adsorbate Cl (which had bonds to 1 Ti)": [-0.51, -0.68], "surface Hf (which had bonds to 5 O)": [2.67, 2.67], "adsorbate Ti (which had bonds to 4 Cl)": [2.03, 2.17]}}, "dipole_of_the_free_adsorbate_debye": 0.0, "shift_of_the_vacuum_level_on_adsorption_eV": 0.97, "vibrations": {"about": "Harmonic and unscaled. The slab is fixed but for atoms bonded to the adsorbate (unless 6.5 or more times as heavy as their partner), so some modes are partly the slab's. The zero-point change is with all of it fixed. The adsorbed list has only modes with over 12% of their kinetic energy on the adsorbate, so it may lack the Ti–O stretching against the surface, in which mostly the slab's lighter atom moves. Modes against the surface are rough, and those under 100 cm⁻¹ aren't listed.", "free_per_cm": [505, 502, 502, 384, 133, 133, 133, 113, 113], "adsorbed_per_cm": [680, 478, 443, 429, 398, 382, 334, 280, 263, 225, 217, 201, 184, 169, 150, 141, 135, 119, 110], "change_of_zero_point_energy_on_adsorption_eV": 0.03}, "other_relaxed_structures": [{"binding": "Its Ti is bonded to 1 O of the surface; 2 of its Cl are each bonded to 1 Hf of the surface. Within the slab 1 Hf–O bond formed.", "closest_bonds": ["adsorbate Ti (which had bonds to 4 Cl) to surface O (which had bonds to 2 Hf), 1.77 Å", "adsorbate Cl (which had bonds to 1 Ti) to surface Hf (which had bonds to 5 O), 2.49 Å"], "energy_from_the_same_zero_eV": -2.89}, {"binding": "It is split into Cl3Ti (bonded to the surface's Hf and O) and Cl (bonded to the surface's Hf). Within the adsorbate 1 Ti–Cl bond opened.", "energy_from_the_same_zero_eV": -3.01}], "structure": {"about": "In Å, from the slab's nearest atom, with z along the outward normal.", "cell_ang": [[11.045, 0.0, 0.0], [-0.301, 10.819, 0.0], [0.0, 0.0, 32.0]], "adsorbate": ["Ti -0.93 -1.25 0.98", "Cl -2.79 -0.20 1.59", "Cl -1.70 -3.68 1.27", "Cl 0.10 -1.20 2.94", "Cl 1.06 -2.77 0.15"], "nearest_atoms_of_the_slab": ["O 0.00 0.00 0.00", "O -1.81 -1.82 -0.81", "Hf -0.83 -3.86 -1.15", "O -0.03 -2.53 -2.55", "O -2.02 -5.74 -0.90", "O 0.44 -5.41 -1.38", "Hf -0.65 -0.51 -2.05", "O 3.33 -5.00 -0.36", "O -4.32 -0.19 -1.31", "O -4.46 -3.85 -1.04", "O -1.71 1.41 -1.67", "O 3.37 0.34 -0.03"]}}, "orbital_levels_from_the_vacuum_eV": {"about": "A thin slab's edges differ from a thick crystal's, and may be those of either face. An empty level within 1.2 eV of the vacuum is left out.", "r²SCAN+rVV10": {"clean_slab_over_the_whole_zone": {"highest_filled": -7.07, "lowest_empty": -2.8}, "free_adsorbate": {"highest_filled": -8.6, "lowest_empty": -4.53}, "with_the_adsorbate_on_the_mesh": {"highest_filled": -7.88, "lowest_empty": -4.67, "shares_of_those_on_the_adsorbate": [0.86, 0.93]}}, "HSE06": {"clean_slab_over_the_whole_zone": {"highest_filled": -7.76, "lowest_empty": -2.43}, "free_adsorbate": {"highest_filled": -9.23, "lowest_empty": -4.11}, "with_the_adsorbate_on_the_mesh": {"highest_filled": -8.49, "lowest_empty": -4.21, "shares_of_those_on_the_adsorbate": [0.9, 0.92]}}}, "notes_on_the_results": {"doubts": ["It counts as whole, but has 2 Ti–Cl bonds stretched by over 18%, and so has gone part of the way to a reaction."]}, "runs_below": "They are those on the slab with its adsorbate, and any that ran out of memory. The references' had like inputs, and are left out with their warnings. The first steps were stopped after six on purpose, which the DFT code can call a failure.", "run_times": ["relaxations with a learned potential, and not DFT (98 atoms): 34 s on one shared H100.", "search for poses with the learned potential PET-MAD-S 1.6.0 and D3 (98 atoms): 755 s on 16 vCPUs (Intel Xeon).", "r²SCAN+rVV10 first steps from several poses in the DFT code, 3 runs (98 atoms): 364 to 594 s each on 8 vCPUs (AMD EPYC).", "r²SCAN+rVV10 relaxation (98 atoms): 183 s on 8 vCPUs (AMD EPYC).", "r²SCAN+rVV10 forces at displaced structures, for vibrations, in the DFT code (98 atoms): 2,512 s on 8 vCPUs (AMD EPYC).", "r²SCAN+rVV10 single point, 3 runs (98 atoms): 271 to 469 s each on 8 vCPUs (AMD EPYC).", "rev-vdW-DF2 and RPBE single points (98 atoms): 84 s on 8 vCPUs (AMD EPYC).", "HSE06 single point (98 atoms): 15 s on one H200.", "ωB97M-V single point (98 atoms): 31 s on one H200."]}